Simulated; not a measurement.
{"formula": "Ta2VO6", "space_group": "C2/m", "property": "relaxed structure and formation energy", "method": {"name": "r²SCAN+U (U = 1 eV on V)", "program": "dft", "known_error": "On oxides and halides with a U in our tests, it missed measured formation enthalpies by 0.03 eV per atom and volumes by 1% on average. Its competing phases and elements may have used any of our builds. Put on one zero, their energies agreed within 0.13 meV per atom in nine of ten, but about one magnetic run in fifty ended in another state."}, "notes": ["A learned potential took the relaxation's first steps, and DFT finished it. No distortion of lower symmetry was looked for, except any that an order of spins or orbitals brings, so the crystal may be unstable against one.", "The values with spin–orbit coupling rest on a further run, with no atom moved and the spins started along c. All the others leave it out.", "The hull is built from a list of measured and predicted phases of these elements, in the same method. Most of those were relaxed by a learned potential and then loosely by DFT, which in a few left the potential's cell as it was.", "The energies of the metals with a U, and of O₂, F₂ and Cl₂, each have a shift that is fitted to measured formation enthalpies.", "A label such as O1 counts that element's sites, in the structure's order.", "The formation energy is relative to bcc Ta, V's fitted energy and O₂'s fitted energy.", "Its gap is called direct or indirect in the zone of the magnetic cell, which is twice as large as the crystal's primitive cell and folds its bands.", "In our tests on oxides, the gap in r²SCAN with a U missed measured ones by 0.5 eV on average, and was about as often too wide as too narrow.", "r²SCAN+U can choose the wrong magnetic order, or give one to a crystal that really has none."], "caution": "Some of these results are doubtful; see the notes after them.", "values": {"formation_energy_eV_per_atom": -2.94, "energy_above_hull_meV_per_atom": 91, "band_gap_eV": 1.66, "gap_is_direct": false, "least_direct_gap_eV": 1.68, "density_g_per_cm3": 7.48, "volume_Å3_per_atom": 12.55, "magnetic_order": "antiferromagnetic", "kind_of_order_is_decided_in_this_method": true, "net_moment_μB_per_formula_unit": 0.0, "formation_energy_with_spin_orbit_eV_per_atom": -2.937, "band_gap_with_spin_orbit_eV": 1.65, "dimensions_of_bonding": 3, "is_polar": false, "nearest_neighbours_Å": {"Ta–O": 1.82, "V–O": 2.11}, "neighbours": {"Ta": "6 O (4 at 1.82 to 1.96 and 2 at 2.21 to 2.28 Å) [TaO₆ octahedron, uneven bonds, angles 73 to 107°]", "V": "6 O (2 at 2.11 and 4 at 2.30 Å) [VO₆ octahedron, angles 71 to 109°]", "O1": "2 Ta at 1.86 and 2.28 Å and 1 V at 2.11 Å", "O2": "3 Ta (2 at 1.96 and 1 at 2.21 Å, the nearest two 145° apart)", "O3": "1 Ta at 1.82 Å and 2 V at 2.30 Å"}, "shortest_distances_of_other_pairs_Å": {"Ta–Ta": 3.23, "Ta–V": 3.55, "V–V": 3.74}, "lowest_mixture_of_other_formulas": [{"formula": "Ta2O5", "space_group": "C2/c", "share_of_atoms": 0.667, "formation_energy_eV_per_atom": -3.196, "structure_is_by_analogy": true}, {"formula": "TaV3O6", "space_group": "R3", "share_of_atoms": 0.318, "formation_energy_eV_per_atom": -2.653, "structure_is_from": "our own calculations"}, {"formula": "V", "share_of_atoms": 0.016}], "energy_above_that_mixture_meV_per_atom": 33}, "measured": ["Measured on Ta2VO6 (P42/mnm): volume 11.05 Å³/atom (diffraction)."], "structure": {"cell": {"a": 9.879, "b": 3.739, "c": 6.822, "beta": 116.26}, "sites": [["Ta", "4i", 0.1814, 0, 0.6399], ["V", "2a", 0, 0, 0], ["O", "4i", 0.0158, 0, 0.7009], ["O", "4i", 0.3032, 0, 0.4352], ["O", "4i", 0.3497, 0, 0.9013]], "relaxed_in": "r²SCAN+U (U = 1 eV on V)", "before_relaxation": {"source": "a calculated one from the Open Quantum Materials Database", "space_group": "C2/m", "cell": {"a": 9.885, "b": 3.752, "c": 6.839, "beta": 116.45}, "sites": [["Ta", "4i", 0.1812, 0, 0.6397], ["V", "2a", 0, 0, 0], ["O", "4i", 0.0144, 0, 0.6998], ["O", "4i", 0.3034, 0, 0.4356], ["O", "4i", 0.3501, 0, 0.9044]]}}, "notes_on_the_results": {"notes": ["Through its 6 O, Ta shares edges with 3 Ta, and corners with 2 Ta (Ta–O–Ta 145°) and 4 V. Through its 6 O, V shares edges with 2 V, and corners with 8 Ta.", "The crystal lies 91 meV per atom above another structure of this formula, a measured one (COD 1001151) in space group P4_2/mnm. That structure has a formation energy of −3.032 eV per atom and 11.6 Å³ per atom, and is listed with 18 atoms in its primitive cell. On its own mesh of k-points, that structure's gap is 0.8 eV in r²SCAN+U (a full calculation may find another magnetic order, and a gap that differs by about 1 eV).", "The lowest calculated mixture of competing phases rests on the fitted energy of V, with which that metal's compounds are usually off by 0.1 eV for each of its atoms, and seldom by over 0.3. Alloys and other metal-rich compounds of V are left out in r²SCAN+U, and one of them might lower the mixture.", "Occupations of the d shells' natural orbitals, out of 1 for each spin, with U = 1 eV on V: V, majority 0.99, 0.98, 0.97, 0.14, 0.10 and minority 0.11, 0.08, 0.03 × 2, 0.02."]}, "run_times": {"relaxation_and_ground_state": ["The learned potential PET-OMat, first guess at the structure, which DFT may not use (9 atoms): 13 s on 4 vCPUs (Intel Xeon).", "r²SCAN+U single point, 12 runs: from 5 s (9 atoms, 60 k-points, light settings) to 16 s (18 atoms, 30 k-points, spin-polarised, light settings) on 4 vCPUs (AMD EPYC), summing to 2.0 min.", "r²SCAN+U single point, 6 runs (spin-polarised): from 9 s (9 atoms, 400 k-points) to 17 s (36 atoms, 32 k-points, light settings) on 16 vCPUs (AMD EPYC), summing to 78 s.", "r²SCAN+U relaxation (9 atoms, 100 k-points, spin-polarised, 6 steps): 9 s on 16 vCPUs (AMD EPYC).", "r²SCAN+U single point with band energies, 2 runs (18 atoms, 200 k-points, spin-polarised): 22 s (bands at 102 k-points) and 23 s (bands at 39 k-points) on 16 vCPUs (AMD EPYC).", "r²SCAN+U single point with band energies (18 atoms, 36 k-points, bands at 11 k-points, spin-polarised): 16 s on 4 vCPUs (AMD EPYC).", "r²SCAN+U+SOC single point with band energies (18 atoms, 36 k-points, bands at 11 k-points): 95 s on 16 vCPUs (AMD EPYC).", "Together these used 71 vCPU-minutes."]}}